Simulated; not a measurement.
{"title": "H(g) + Cl* → HCl(g), at a surface Ge atom next to Si on Cl-covered Si(001)-2×1", "sort": "abstraction by a radical", "process": "epitaxy on Si from the vapour, or its doping, pretreatment or contamination", "equation": "H(g) + Cl* → HCl(g)", "surface": "Cl-covered Si(001)-2×1: rows of dimers, eight to a cell. Each dangling bond bears Cl. The site is the two atoms of one dimer (Ge and Si), which each bear Cl. The step takes place at the first of those two atoms. In the equation, * marks a group on the surface.", "molecules": ["atomic hydrogen"], "series": [{"series": "abstraction by a radical, as the site's atoms change (reaction: H(g) + Cl* → HCl(g); crystal: Si; face: (001)-2×1; cover of the other sites: Cl)", "what_changes": "the site's atoms", "here": "at a surface Ge atom next to Si"}, {"series": "abstraction by a radical, as the reaction changes (crystal: Si; face: (001)-2×1; cover of the other sites: Cl; at a surface Ge atom next to Si)", "what_changes": "the reaction", "here": "H(g) + Cl* → HCl(g)"}], "method": {"slab": "The slab has 7 atomic layers, and was built at the bulk's r²SCAN+rVV10 lattice constants. Its lowest two layers are held, as is the underside's ending of H. The top's reconstruction and cover were chosen, and weren't tested against others. For this record DFT relaxed all but the 64 held atoms of the slab's 160 (GeSi₁₁₁H₃₂Cl₁₆), in a periodic cell of 15.37 by 15.37 Å at 90° (2.36 nm²) that is 27.5 Å high.", "dft": "Plane-wave PAW DFT in our DFT code, with a cutoff of 510 eV (around which the plane waves fade out), the single k-point (0.25, 0.25), Gaussian smearing of 0.02 eV and a dipole correction. Each gas is one molecule in a box, at the same cutoff. Structures were converged on r²SCAN+rVV10's own forces, to 0.03 eV/Å unless a doubt says otherwise, by our optimiser, in which a learned potential only chooses the next point. Each energy is then a single point with a search for lower electronic states, magnetic ones included. The values in HSE06-D3(BJ), rev-vdW-DF2 and RPBE are such single points on r²SCAN+rVV10's structures, and not those methods' own minima or saddles. RPBE has no dispersion term, so can put a state that dispersion binds, as it does a large adsorbed molecule, far too high.", "search": "Paths were searched with the potential PET-MAD (PET-MAD-S 1.6, learned from r²SCAN without spin), with D3(BJ) added. From 1 choice of reacting atoms it relaxed 100 poses with the bonds half made, tried to climb from 6 of them to saddles, and drove the bonds from 10 other starts, and found 10 paths, repeats included. 2 of the lowest paths were then tried in DFT. The record gives one that runs downhill from the gas if there is one, and otherwise the lowest, preferring those without side reactions. Each saddle has a negative curvature in DFT, and was followed down on both sides. A lower path, or another reaction altogether, may exist. Any barrier between the gas and the path's start wasn't searched for in DFT.", "clusters": "A value “on a cluster” is the slab's in HSE06-D3(BJ), plus the named method's less HSE06-D3(BJ)'s on H10ClGeSi3, which is cut from each structure around the reacting atoms, with H on its 9 cut bonds. A gas is its own cluster. Those runs are our DFT code's, all-electron and scalar-relativistic, with the functionals in x2c-TZVPPall with added diffuse functions, and with no counterpoise correction. CCSD(T) is on restricted Hartree–Fock orbitals, with a frozen core and frozen natural orbitals, in x2c-TZVPPall, and MP2 adds the step to x2c-QZVPPall with diffuse functions, without extrapolating. Whatever the cluster leaves out, such as most of a molecule's binding by dispersion, stays the hybrid's. As a test of the cut, the change from r²SCAN+rVV10 to HSE06-D3(BJ) in the reaction energy differs by 0.01 eV between cluster and slab, or 1% of that value.", "zero_point_terms": "They are harmonic, from the vibrations of 6 atoms at and around the reacting bonds, with all the others held. Each is for r²SCAN+rVV10's own states, and needn't suit a method whose value is between others.", "warnings": "The optimiser's points go through the program's interface for dynamics, which can warn of a trajectory's energy whenever the search jumps to an unrelated structure. A real change of electronic state at a given structure shows against its single point, and is then listed as a doubt."}, "known_errors": ["This sort of step missed our check against measurements. Against 3 measured activation energies for an H atom to take hydrogen from silicon or diamond, with zero-point terms added and the lowest of our mechanisms for each, r²SCAN+rVV10 was off by 0.15 eV on average (131% of their mean size), and too low in each. Most of that error is diamond's, as silicon has almost no barrier.", "In 94 random steps of this kind, a second search with two to four times the tries found a path more than 0.1 eV lower, or one with no barrier, in 6, where barriers averaged 1.0 eV. Six slower ones hadn't ended, and neither search can find a mechanism that wasn't among its routes.", "On our structures, mostly of non-metals, VASP's single points repeated 133 of r²SCAN+rVV10's barriers to 0.008 eV on average (1% of their mean size), and 159 reaction energies to 0.012 eV (1%). A finer k-mesh moved such values by under 0.01 eV on average (under 1%), and by 0.17 eV at most.", "Energies are electronic ones, extrapolated to no smearing, with no zero-point, thermal or entropy terms and no spin–orbit coupling. They hold for this slab and coverage, and the slab's size wasn't varied for this case."], "reacting_bonds": {"site_and_mechanism": "the radical bonds to the Cl atom", "bonds_to_form": ["H161–Cl159"], "bonds_to_break": ["Ge11–Cl159"]}, "outcome": "One saddle was found on the path. The path's largest rise is from the path's end to the products apart.", "values": [{"quantity": "barrier", "definition": "The energy of the saddle less that of intermediate 1.", "eV": {"r²SCAN+rVV10": 0.07, "CCSD(T) on a cluster": 0.24, "HSE06-D3(BJ)": 0.15, "rev-vdW-DF2": 0.02, "RPBE": 0.05, "ωB97M-V on a cluster": 0.25}, "agreement": "The slab's 3 methods with dispersion span 0.13 eV.", "zero_point_term_to_add_eV": {"r²SCAN+rVV10": -0.01}}, {"quantity": "saddle's energy from the gas", "definition": "The energy of the saddle less that of the reactants apart. It's negative where the saddle lies below the gas's level.", "eV": {"r²SCAN+rVV10": 0.0, "CCSD(T) on a cluster": 0.22, "HSE06-D3(BJ)": 0.13, "rev-vdW-DF2": -0.05, "RPBE": 0.13, "ωB97M-V on a cluster": 0.26}, "agreement": "The slab's 3 methods with dispersion disagree on the sign, and span 0.18 eV.", "zero_point_term_to_add_eV": {"r²SCAN+rVV10": 0.02}}, {"quantity": "reverse barrier", "definition": "The energy of the saddle less that of the path's end.", "eV": {"r²SCAN+rVV10": 1.02, "CCSD(T) on a cluster": 1.27, "HSE06-D3(BJ)": 1.12, "rev-vdW-DF2": 1.11, "RPBE": 1.31, "ωB97M-V on a cluster": 1.3}, "agreement": "The slab's 3 methods with dispersion span 0.10 eV, or 10% of r²SCAN+rVV10's value.", "zero_point_term_to_add_eV": {"r²SCAN+rVV10": -0.13}}, {"quantity": "largest rise", "definition": "Each method's own largest rise from one state to a later one, between the reactants and the products, among the states that it calculated. In r²SCAN+rVV10 it's from the path's end to the products apart.", "eV": {"r²SCAN+rVV10": 0.13, "CCSD(T) on a cluster": 0.24, "HSE06-D3(BJ)": 0.16, "rev-vdW-DF2": 0.13, "RPBE": 0.13, "ωB97M-V on a cluster": 0.26}, "agreement": "The slab's 3 methods with dispersion span 0.03 eV, or 23% of r²SCAN+rVV10's value.", "zero_point_term_to_add_eV": {"r²SCAN+rVV10": 0.0}}, {"quantity": "adsorption energy", "definition": "The energy of intermediate 1 less that of the reactants apart. It's negative where the gas binds, before it reacts. Only places near the reacting sites were searched.", "eV": {"r²SCAN+rVV10": -0.07, "CCSD(T) on a cluster": -0.02, "HSE06-D3(BJ)": -0.02, "rev-vdW-DF2": -0.07, "RPBE": 0.07, "ωB97M-V on a cluster": 0.01}, "agreement": "The slab's 3 methods with dispersion agree on the sign, and span 0.05 eV. RPBE, without dispersion, has the opposite sign to r²SCAN+rVV10.", "zero_point_term_to_add_eV": {"r²SCAN+rVV10": 0.03}}, {"quantity": "reaction energy", "definition": "The energy of the products apart less that of the reactants apart. It's negative where the step releases energy. The surface after was relaxed from this path's end, and may not be in its lowest form.", "eV": {"r²SCAN+rVV10": -0.89, "CCSD(T) on a cluster": -0.91, "HSE06-D3(BJ)": -0.83, "rev-vdW-DF2": -1.03, "RPBE": -1.25, "ωB97M-V on a cluster": -0.9}, "agreement": "The slab's 3 methods with dispersion agree on the sign, and span 0.20 eV, or 22% of r²SCAN+rVV10's value. RPBE, without dispersion, has the same sign as r²SCAN+rVV10.", "zero_point_term_to_add_eV": {"r²SCAN+rVV10": 0.14}}, {"quantity": "reaction energy before anything leaves", "definition": "The energy of the path's end less that of the reactants apart.", "eV": {"r²SCAN+rVV10": -1.02, "CCSD(T) on a cluster": -1.05, "HSE06-D3(BJ)": -0.99, "rev-vdW-DF2": -1.16, "RPBE": -1.18, "ωB97M-V on a cluster": -1.04}, "agreement": "The slab's 3 methods with dispersion agree on the sign, and span 0.17 eV, or 17% of r²SCAN+rVV10's value. RPBE, without dispersion, has the same sign as r²SCAN+rVV10.", "zero_point_term_to_add_eV": {"r²SCAN+rVV10": 0.15}}, {"quantity": "desorption energy of what leaves", "definition": "The energy of the products apart less that of the path's end. It includes the surface's relaxation afterwards, and no barrier to it was searched for.", "eV": {"r²SCAN+rVV10": 0.13, "CCSD(T) on a cluster": 0.14, "HSE06-D3(BJ)": 0.16, "rev-vdW-DF2": 0.13, "RPBE": -0.06, "ωB97M-V on a cluster": 0.14}, "agreement": "The slab's 3 methods with dispersion agree on the sign, and span 0.03 eV, or 23% of r²SCAN+rVV10's value. RPBE, without dispersion, has the opposite sign to r²SCAN+rVV10.", "zero_point_term_to_add_eV": {"r²SCAN+rVV10": 0.0}}], "rate_constants": {"about": "log₁₀ of rates in s⁻¹ over one saddle at one site, by harmonic transition-state theory. Each takes its method's energies, and r²SCAN+rVV10's quantum vibrations of the atoms that the zero-point terms cover, with those under 50 cm⁻¹ raised to that. The spread is that of the methods with dispersion. It isn't the whole error, since tunnelling, other paths, anharmonic motion and the other atoms' entropy are left out. None is given where a barrier is too low for the theory, or from a molecule that the method binds by under 3kT. They haven't been checked against measurements, and aren't rates of growth or etching.", "tables": [{"of": "From the gas over the saddle. It's for a free site and an ideal gas at 1 Torr, and holds while adsorbed molecules mostly desorb again. None is given where they would mostly fill the site.", "rates": [{"celsius": 400, "log10_per_second": {"r²SCAN+rVV10": null, "CCSD(T) on a cluster": 4.2, "HSE06-D3(BJ)": 4.9, "rev-vdW-DF2": null, "RPBE": 5.0, "ωB97M-V on a cluster": 4.0}}, {"celsius": 600, "log10_per_second": {"r²SCAN+rVV10": null, "CCSD(T) on a cluster": 4.7, "HSE06-D3(BJ)": 5.2, "rev-vdW-DF2": null, "RPBE": 5.2, "ωB97M-V on a cluster": 4.5}}, {"celsius": 800, "log10_per_second": {"r²SCAN+rVV10": null, "CCSD(T) on a cluster": 5.0, "HSE06-D3(BJ)": 5.4, "rev-vdW-DF2": null, "RPBE": 5.4, "ωB97M-V on a cluster": 4.8}}, {"celsius": 1000, "log10_per_second": {"r²SCAN+rVV10": null, "CCSD(T) on a cluster": 5.2, "HSE06-D3(BJ)": null, "rev-vdW-DF2": null, "RPBE": null, "ωB97M-V on a cluster": 5.0}}]}]}, "notes": ["Where two minima follow each other on the path, the saddle between them wasn't located. They can differ in conformation or in bonding.", "In the potential, 8 of the 10 paths that were found reached the product with no saddle."], "states": {"about": "All of these are r²SCAN+rVV10's, unless a key names another method. An atom's number is its place in the cell, and a bonded neighbour is any atom within about 1.3 times the sum of the covalent radii, which at a saddle can be a mere contact. Energies count from the surface before the step, with any arriving gas far away. An imaginary wavenumber is from DFT's curvature along a direction that the optimiser's model gave, so its size is a lower limit. Stiff vibrations are the harmonic ones above 1300 cm⁻¹, of the atoms around the reacting bonds alone. Bader's charges are left out where their basins were doubtful, and on a slab with covalent bonds between like atoms, where their signs can mislead. Löwdin's are on another scale, and are too positive by the electrons that their orbitals miss, as their mean shows. Atoms' moments are Hirshfeld's. A slab's gap and edges are those of the whole thin slab at its k-points, surface states and underside included, so they aren't the material's own. Those points omit Γ, so they can overstate even the slab's gap, and serve only to compare states. Where a molecule has no bound empty level, its LUMO is a state of its box. The dipole is the whole cell's, and is positive where its positive end is on top.", "in_order": [{"state": "the surface before the step", "is": "a minimum", "lengths_Å": {"Ge11–Cl159": 2.16}, "bonded_neighbours_Å": {"Ge11": "Cl159 2.16, Si23 2.40, Si27 2.40, Si12 2.46", "Cl159": "Ge11 2.16"}, "loewdin_charges_e": {"Ge11": 0.25, "Cl159": -0.22, "mean of all atoms": 0.04}, "gap_eV": {"r²SCAN+rVV10": 1.84, "HSE06-D3(BJ)": 2.31}, "band_edges_from_the_vacuum_eV": {"r²SCAN+rVV10": {"highest_filled": -6.41, "lowest_empty": -4.57}, "HSE06-D3(BJ)": {"highest_filled": -6.75, "lowest_empty": -4.44}}, "dipole_e_Å": -1.24}, {"state": "the arriving gas", "is": "an atom of H", "bonded_neighbours_Å": {"H161": "none"}, "loewdin_charges_e": {"H161": 0.0, "mean of all atoms": 0.0}, "moments_muB": {"molecule": 1.0, "H161": 1.0}}, {"state": "the path's start", "is": "a minimum", "energy_eV": -0.05, "lengths_Å": {"H161–Cl159": 3.02, "Ge11–Cl159": 2.17}}, {"state": "intermediate 1", "is": "a minimum", "energy_eV": -0.07, "lengths_Å": {"H161–Cl159": 3.03, "Ge11–Cl159": 2.17}, "bonded_neighbours_Å": {"Ge11": "Cl159 2.17, Si27 2.40, Si23 2.40, Si12 2.46", "Cl159": "Ge11 2.17", "H161": "none"}, "loewdin_charges_e": {"Ge11": 0.25, "Cl159": -0.22, "H161": -0.01, "mean of all atoms": 0.04}, "moments_muB": {"cell": 1.0, "H161": 0.9}, "gap_eV": {"r²SCAN+rVV10": 1.84, "HSE06-D3(BJ)": 2.31}, "dipole_e_Å": -1.26}, {"state": "the saddle", "is": "a saddle", "energy_eV": 0.0, "lengths_Å": {"H161–Cl159": 1.94, "Ge11–Cl159": 2.23}, "angles_deg": {"Ge11–Cl159–H161": 170}, "imaginary_wavenumber_per_cm": 447, "bonded_neighbours_Å": {"Ge11": "Cl159 2.23, Si23 2.39, Si27 2.40, Si12 2.46", "Cl159": "Ge11 2.23", "H161": "none"}, "loewdin_charges_e": {"Ge11": 0.2, "Cl159": -0.19, "H161": 0.01, "mean of all atoms": 0.04}, "moments_muB": {"cell": 1.0, "H161": 0.7}, "gap_eV": {"r²SCAN+rVV10": 1.83, "HSE06-D3(BJ)": 2.3}, "dipole_e_Å": -1.24}, {"state": "the path's end", "is": "a minimum", "energy_eV": -1.02, "lengths_Å": {"H161–Cl159": 1.28, "Ge11–Cl159": 3.48}, "stiff_vibrations_per_cm": [2934], "bonded_neighbours_Å": {"Ge11": "Si27 2.39, Si23 2.39, Si12 2.45", "Cl159": "H161 1.28", "H161": "Cl159 1.28"}, "loewdin_charges_e": {"Ge11": -0.02, "Cl159": -0.18, "H161": 0.28, "mean of all atoms": 0.04}, "moments_muB": {"cell": 1.0, "Ge11": 0.52}, "gap_eV": {"r²SCAN+rVV10": 1.0, "HSE06-D3(BJ)": 1.36}, "dipole_e_Å": -0.93}, {"state": "the surface after the step", "is": "a minimum", "bonded_neighbours_Å": {"Ge11": "Si23 2.39, Si27 2.40, Si12 2.46"}, "loewdin_charges_e": {"Ge11": -0.01, "mean of all atoms": 0.04}, "moments_muB": {"cell": 1.0, "Ge11": 0.56}, "gap_eV": {"r²SCAN+rVV10": 1.02, "HSE06-D3(BJ)": 1.39}, "band_edges_from_the_vacuum_eV": {"r²SCAN+rVV10": {"highest_filled": -6.1, "lowest_empty": -5.07}, "HSE06-D3(BJ)": {"highest_filled": -6.34, "lowest_empty": -4.95}}, "dipole_e_Å": -1.14}, {"state": "the leaving gas", "is": "a molecule of HCl", "lengths_Å": {"H161–Cl159": 1.28}, "stiff_vibrations_per_cm": [2969], "bonded_neighbours_Å": {"Cl159": "H161 1.28", "H161": "Cl159 1.28"}, "loewdin_charges_e": {"Cl159": -0.19, "H161": 0.28, "mean of all atoms": 0.05}, "homo_lumo_gap_eV": {"r²SCAN+rVV10": 7.77, "HSE06-D3(BJ)": 8.29}}]}, "structures": {"about": "Positions in Å of the reacting groups and the atoms that hold them, with the vacuum along +z. The slab is periodic in its plane, so two bonded atoms may be printed a cell apart. The minima and saddles are r²SCAN+rVV10's.", "the path's start": "Ge11 8.42 7.69 14.98; Si12 10.87 7.69 14.99; Si23 7.77 5.73 13.76; Si27 7.77 9.65 13.76; Cl159 7.68 7.70 17.02; H161 7.06 5.76 19.26", "the saddle": "Ge11 8.41 7.69 14.98; Si12 10.87 7.69 14.99; Si23 7.77 5.73 13.76; Si27 7.77 9.64 13.76; Cl159 7.62 7.65 17.06; H161 6.85 7.30 18.81", "the path's end": "Ge11 8.40 7.69 15.01; Si12 10.85 7.69 14.99; Si23 7.77 5.75 13.76; Si27 7.77 9.63 13.76; Cl159 7.68 7.66 18.42; H161 7.15 7.60 19.58"}, "run_times": ["relaxations with the learned potential PET-MAD and D3(BJ) (160 atoms): 21 s on 8 vCPUs (Intel Xeon).", "search for the step's paths with the learned potential PET-MAD and D3(BJ) (161 atoms): 745 s on 16 vCPUs (Intel Xeon).", "r²SCAN+rVV10 relaxation in our DFT code, with the learned potential PET-MAD choosing the steps, 2 runs (159 to 160 atoms): 72 to 297 s each on 16 vCPUs (AMD EPYC).", "r²SCAN+rVV10 single point in our DFT code, with a search for lower electronic states, 6 runs (159 to 161 atoms): 97 to 375 s each on 16 vCPUs (AMD EPYC).", "r²SCAN+rVV10 relaxation of a molecule in our DFT code, with the learned potential PET-MAD choosing the steps, 2 runs (1 to 2 atoms): 17 to 35 s each on 8 vCPUs (AMD EPYC).", "r²SCAN+rVV10 single point of a molecule in our DFT code, with a search for lower electronic states, 2 runs (1 to 2 atoms): 16 to 34 s each on 8 vCPUs (AMD EPYC).", "r²SCAN+rVV10 search for saddles and their ends in our DFT code, with the learned potential PET-MAD choosing the steps (161 atoms): 6,619 s on 16 vCPUs (AMD EPYC).", "rev-vdW-DF2 single point of a molecule in our DFT code, with a search for lower electronic states, 2 runs (1 to 2 atoms): 10 to 12 s each on 8 vCPUs (AMD EPYC).", "RPBE single point of a molecule in our DFT code, with a search for lower electronic states, 2 runs (1 to 2 atoms): 7 s each on 8 vCPUs (AMD EPYC).", "HSE06-D3(BJ) single point of a molecule in our DFT code, with a search for lower electronic states, 2 runs (1 to 2 atoms): 8 to 12 s each on 8 vCPUs (AMD EPYC, Intel Xeon).", "rev-vdW-DF2 single point in our DFT code, with a search for lower electronic states (160 atoms): 65 s on 16 vCPUs (AMD EPYC).", "RPBE single point in our DFT code, with a search for lower electronic states (160 atoms): 53 s on 16 vCPUs (AMD EPYC).", "HSE06-D3(BJ) single point in our DFT code, with a search for lower electronic states (160 atoms): 21 s on one H200.", "rev-vdW-DF2 single points on 4 structures in our DFT code, with a search for lower electronic states (161 atoms): 843 s on 16 vCPUs (Intel Xeon).", "RPBE single points on 4 structures in our DFT code, with a search for lower electronic states (161 atoms): 581 s on 16 vCPUs (AMD EPYC).", "HSE06-D3(BJ) single points on 4 structures in our DFT code, with a search for lower electronic states (161 atoms): 89 s on one H200.", "r²SCAN+rVV10 force constants by finite differences in our DFT code, 5 runs (159 to 161 atoms): 378 to 1,935 s each on 16 vCPUs (AMD EPYC, Intel Xeon).", "r²SCAN+rVV10 force constants by finite differences in our DFT code, 2 runs (1 to 2 atoms): 24 to 39 s each on 8 vCPUs (AMD EPYC).", "single points of a molecule or a capped cluster in HSE06-D3(BJ), ωB97M-V, r²SCAN+rVV10, in a triple-zeta basis, in our DFT code, 7 runs (1 to 15 atoms): 3 to 23 s each on 8 vCPUs (AMD EPYC, Intel Xeon).", "CCSD(T) of a molecule or a capped cluster in a triple-zeta basis, with MP2 in a quadruple-zeta one, in our DFT code, 4 runs (14 to 15 atoms): 55 to 161 s each on 16 vCPUs (AMD EPYC).", "CCSD(T) of a molecule or a capped cluster in a triple-zeta basis, with MP2 in a quadruple-zeta one, in our DFT code, 3 runs (1 to 13 atoms): 2 to 155 s each on 8 vCPUs (AMD EPYC)."]}